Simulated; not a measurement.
{"formula": "Zr3Al", "space_group": "Pm-3m", "property": "relaxed structure and ground state", "method": {"name": "PBEsol", "program": "dft", "in_general": "The crystal is relaxed with density functional theory in a plane-wave PAW code, using PBEsol, a GGA functional, with spin. DFT starts from a learned potential's guess (PET-MAD or PET-OMat) where that lies near the starting structure, and from the starting structure too where the guess goes far. A few collinear magnetic orders are tried wherever a moment survives, and the relaxation keeps the starting symmetry unless such an order lowers it. All this is at 0 K, for perfectly ordered crystals, without zero-point energy, spin–orbit coupling, a Hubbard U or long-range dispersion forces."}, "structure": {"cell": {"a": 4.329}, "sites": [["Zr", "3c", 0, 0.5, 0.5], ["Al", "1a", 0, 0, 0]], "relaxed_in": "PBEsol", "starting_structure": "a calculated one from the Materials Project", "before_relaxation": {"space_group": "Pm-3m", "cell": {"a": 4.377}, "sites": [["Zr", "3c", 0, 0.5, 0.5], ["Al", "1a", 0, 0, 0]]}}, "values": {"volume_Å3_per_atom": 20.28, "density_g_per_cm3": 6.16, "formation_energy_eV_per_atom": -0.318, "band_gap_eV": 0.0, "magnetic_order": "none"}, "notes_on_the_results": {"notes": ["Relaxed Zr₃Al: space group Pm-3m, 4 atoms in the primitive cell, 20.28 Å³ per atom, 6.16 g/cm³", "Neighbours: Zr has 8 Zr at 3.06 Å and 4 Al at 3.06 Å [cuboctahedron]. Al has 12 Zr at 3.06 Å [cuboctahedron].", "Formation energy: −0.318 eV per atom, from hcp Zr (space group P6_3/mmc) and fcc Al (space group Fm-3m).", "Magnetism: no moments. No lower state came from starting with parallel spins.", "Band gap (PBEsol): none, so it is a metal. The density of states at the Fermi level, averaged over about 0.1 eV, is 0.67 per eV per atom."]}, "run_times": {"this_calculation": ["PBEsol single point, 4 runs (4 atoms): from 3 s (108 k-points, spin-polarised) to 5 s (500 k-points, spin-polarised, light settings) on 4 vCPUs (AMD EPYC), summing to 15 s.", "PBEsol relaxation, 2 runs (4 atoms): 9 s (500 k-points, 5 steps) and 12 s (2,916 k-points, 4 steps) on 4 vCPUs (AMD EPYC).", "PBEsol single point with band energies (4 atoms, 9×9×9 k-mesh, bands at 118 k-points): 3 s on 4 vCPUs (AMD EPYC).", "Together these used 2.6 vCPU-minutes."]}}